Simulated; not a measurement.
{"material": "amorphous Ag₁₄Ga₆Se₈₀", "family": "selector and phase-change alloys", "design": {"base": "Se", "second": "Ag", "second_percent": 14, "third": "Ga", "third_percent": 6, "fourth": null, "fourth_percent": 0}, "nominal_atomic_percent": {"Ag": 14.0, "Ga": 6.0, "Se": 80.0}, "method": "The learned potential PET-MAD-S 1.6 cooled 6 melts of about 100 atoms (starting temperature 800 to 900 K) at 6.2 to 7.1 K/ps, under 1 GPa and with its pressure corrected to DFT's, to 45% of their starting temperature, and then to 300 K in a few ps. r²SCAN+rVV10 then relaxed each glass's atoms and volume at 0 K. The melts were cooled under a load, which was chosen to bring six trial glasses near their measured densities. So fast a quench leaves more disorder than a real glass has, and the composition may really crystallise or unmix. VASP then calculated the cells in r²SCAN+rVV10 at one k-point, without spin. A cell counts as relaxed if no force is over 0.15 eV/Å. A learned potential proposes how the ions follow a strain or a field, and directions in which it slides are pinned. That can leave one cell's modulus a fifth too high. The moduli are Voigt's averages, an upper bound. Neighbours are counted within 0.4 Å of the sum of their covalent radii but not across four-membered rings, and their means are over the atoms. The mean bond length averages each kind of bond's median. The formation energy is from the elements' crystals and molecules, whose runs had their own cutoff and k-meshes, with no correction. The electrons' responses are plain r²SCAN's. The spectrum is of independent electrons on a finer mesh, with the empty bands raised by HSE06's shift. Tauc's line is fitted where α is 100,000 to 400,000 per cm. The index is at 1550 nm, from that spectrum alone. The index leaves out the defects' absorption, below the Tauc gap or under 0.25 eV in r²SCAN. A nearly gapless cell's index can be a fifth from the others'.", "check_against_measurements": {"summary": "Against measurements on chalcogenide films and glasses, this method's mean error, and its root-mean-square error in a change, were: density 3% low and 4% (32 cases, and 1 with no value); Young's modulus 14% low and 20% (32 cases); index 7% high and 11% (18 cases); dielectric constant κ 4% high and 24% (8 cases, and 2 with no value); Tauc gap 22% low and 29% (27 cases). Over amorphous materials of all sorts, they were 1% high and 2% for 50 bond lengths, and 1% high and 13% for 53 coordination numbers. Between like materials the Tauc gap did no better than predicting no change. There were too few cases to judge dielectric constant κ. No formation energy or thermal conductivity was compared.", "properties": {"density": {"bar": "met", "least_change_taken_as_resolved": "10%"}, "Young's modulus": {"bar": "missed, with an error in a change of 20%, against a bar of 13% and 44% for predicting no change", "least_change_taken_as_resolved": "22%"}, "refractive index": {"bar": "missed, with an error in a change of 11%, against a bar of 3.5% and 22% for predicting no change", "least_change_taken_as_resolved": "13%"}, "mean bond length": {"bar": "missed, with an error in a change of 2.7% among films, against a bar of 2% and 22% for predicting no change", "least_change_taken_as_resolved": "4%"}, "mean coordination number": {"bar": "missed, with an error in a change of 13% (15% among films), against a bar of 10% and 69% for predicting no change", "least_change_taken_as_resolved": "17%"}}, "failed": {"Tauc gap, between like materials": "an error in a change of 29%, against a bar of 9% and 24% for predicting no change"}}, "remarks": ["Tauc's line is fitted to the cells' mean r²SCAN spectrum of independent electrons, raised by that much, where α is 100,000 to 400,000 cm⁻¹."], "density_g_per_cm3": {"mean": 5.131, "standard_error": 0.017, "cells": 6}, "youngs_modulus_gpa": {"mean": 21.419, "standard_error": 0.922, "cells": 6}, "refractive_index": {"mean": 3.438, "standard_error": 0.06, "cells": 4}, "tauc_gap_ev": {"mean": 0.914, "standard_error": 0.039, "cells": 4}, "mean_coordination": {"mean": 2.92, "standard_error": 0.02, "cells": 6}, "mean_bond_length_angstrom": {"mean": 2.514, "standard_error": 0.006, "cells": 6}, "formation_energy_ev_per_atom": {"mean": -0.023, "standard_error": 0.004, "cells": 6}, "reuss_lower_bound_on_youngs_modulus_gpa": 19.328, "neighbours": {"Ag": {"Ag": {"number": 0.333, "median_distance_angstrom": 2.956}, "Se": {"number": 4.095, "median_distance_angstrom": 2.682}}, "Ga": {"Se": {"number": 4.0, "median_distance_angstrom": 2.429}}, "Se": {"Ag": {"number": 0.717, "median_distance_angstrom": 2.682}, "Ga": {"number": 0.3, "median_distance_angstrom": 2.429}, "Se": {"number": 1.558, "median_distance_angstrom": 2.376}}}, "spectrum": {"note": "Near and below the gap it includes the defect states that so fast a quench leaves.", "photon_energy_ev": [0.4, 0.9, 1.4, 1.9, 2.4, 2.9, 3.4, 3.9], "epsilon_2": [0.0, 6.864, 2.949, 5.464, 7.68, 8.602, 8.692, 8.158]}, "notes_on_the_results": {"remarks": ["Cell 1 gave no response to a field. Its gap in r²SCAN is under 0.25 eV, which is too narrow for a finite field.", "Cell 2 gave no response to a field. Its gap in r²SCAN is under 0.25 eV, which is too narrow for a finite field.", "Cell 3 gave no response to a field. Its gap in r²SCAN is under 0.25 eV, which is too narrow for a finite field.", "Cell 4 gave no response to a field. Its gap in r²SCAN is under 0.25 eV, which is too narrow for a finite field.", "HSE06's highest filled and lowest empty levels at Γ, which may be a defect's, lie 0.27, 0.42, 0.20, 0.28 eV apart in the cells. It puts the six levels on each side of the gap 0.38 eV further apart, on average, than r²SCAN does.", "The cells' own indices are 3.422, 3.338, 3.382, 3.605, and those cells' mean density is 5.108 g/cm³."]}, "run_times": ["melt and quench on the learned potential PET-MAD-S 1.6 (with VASP's single points, to correct its pressure), 6 runs (100 atoms): 5,166 to 6,651 s each on 4 vCPUs (AMD EPYC).", "r²SCAN+rVV10 relaxation in VASP, 6 runs (100 atoms): 684 to 2,352 s each on 16 vCPUs (AMD EPYC, Intel Xeon).", "a step, with no result, 4 runs: 122 to 169 s each on 16 vCPUs (AMD EPYC).", "r²SCAN+rVV10 elastic constants in VASP, 6 runs (100 atoms): 936 to 1,702 s each on 16 vCPUs (AMD EPYC, Intel Xeon).", "HSE06 levels in VASP, 4 runs (100 atoms): 246 to 345 s each on 16 vCPUs (AMD EPYC, Intel Xeon).", "r²SCAN optical spectrum in VASP, 4 runs (100 atoms): 808 to 971 s each on 16 vCPUs (AMD EPYC, Intel Xeon)."]}